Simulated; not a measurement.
{"film": "IrSi", "face": "IrSi(011)", "precursor": "Ir(acac)3", "co_reactants": ["SiHCl3", "H2"], "abbreviations": {"Hacac": "acetylacetone (enol), C5H8O2", "acac": "acetylacetonate, C5H7O2"}, "about": "A calculated cycle of thermal atomic layer deposition (ALD), in growth on one face of the film itself, so it says nothing of nucleation on another material. Its values are calculated, and use a measurement only where they say so. The precursor and the process may never have been tried, and volatility wasn't calculated. * marks an adsorbed species, (g) a gas and (s) a solid. Formulas show which atoms are joined, and no multiple bonds.", "caveat": "In rev-vdW-DF2's tests of this slab with Cl, CO and an adatom, a finer k-mesh than the energies' moved an energy of adsorption by up to 0.03 eV (1.6%), and more held layers by 0.07 eV (4.1%), where the percentages are of those energies' mean size.", "series": ["Thermal ALD on IrSi(011) with SiHCl3 and then H2, in which the metal's precursor changes", "Thermal ALD on IrSi(011) from Ir(acac)3, in which the co-reactant changes", "Thermal ALD from Ir(acac)3 and SiHCl3 and then H2, in which the film or its face changes"], "conditions": "Ir(acac)3 at 10 Pa for 2 s, then SiHCl3 at 100 Pa for 10 s, then H2 at 100 Pa for 10 s, each followed by 5 s in vacuum.", "method": {"slab": "The slab was cut from the crystal at rev-vdW-DF2's lattice (a = 5.556, b = 3.295, c = 6.265 Å), and is 7.4 Å thick, with its lowest 50% of atoms held and Si outermost. In rev-vdW-DF2 it had the lowest surface energy, by only 1 to 3%, of 38 endings of 9 low-index faces that aren't polar, each in its smallest cell, at chemical potentials midway between those of the film's equilibria with its two neighbouring solids.", "dft": "Plane-wave PAW DFT in our DFT code. Each adsorbed fragment and each step was calculated alone on a slab about 11 to 14 Å wide. Learned potentials proposed poses and paths, and rev-vdW-DF2 gave the structures and the adsorbates' harmonic vibrations. r²SCAN+rVV10, optB88-vdW and RPBE are single points on those. optB88-vdW is close kin to rev-vdW-DF2, so their agreement shows little. RPBE has no dispersion, and can leave a molecule unbound on those structures, which acts as a false barrier to its landing, so its kinetics means little for bulky precursors.", "network": "The steps were listed by rule: the loss of each ligand, the scissions of small fragments, chosen transfers of H and of ligands, and the ways to volatile products. A step outside that list may be faster. A metal complex or silane that any of our cycles doses is taken only in the pose in which it lands, even where a step makes it on the face. Some have a form that is lower by 0.2 to about 2 eV, so such a step can be far too slow. A larger ligand breaks down only by the one or two routes that a rough search with the learned potential PET-MAD found easiest, and takes H in one order. That choice matters: for one Ru precursor, adding other cycles' carbon fragments cut the growth 7 to 600 times, and the precursor's own deposition thousands of times.", "rates": "Harmonic transition-state theory, on the adsorbates' own modes less a saddle's lowest, with those under 50 cm⁻¹ raised to that, and ideal gases with their full entropy. There's no tunnelling, and equivalent paths count once. Diffusion and a molecule's landing in its adsorbed state are assumed to have no barrier. An atom joins or leaves a solid, with no barrier, as a bare adatom. On a flat face a lone one usually lies well above the solid, so the last ligand may leave more easily at a real step or island. A metal atom can also do so with one of the face's O, as at a kink, and in a further run with one halogen. Either can give etching, which may or may not be real. Where DFT's layers of a compound film's own elements, or of Al or Zn, gather into islands, atoms also pass straight between those and the solids, which can speed etching as well as growth, though a step's values are a lone adatom's. Other atoms first have to leave theirs.", "simulation": "Our own mean-field rate equations, with 15 sites a nm² and nothing fitted to measurements, ran from the clean face for up to 100 cycles. Residues can go on building up for thousands, so even a growth that isn't marked as still changing may later fall, or stop. By-products never return, one with a metal, Si or B but no C or H leaves no faster than its vapour pressure in that functional allows (where it isn't also a reactant, and the calculated solids and 100 Pa of O2 can make it up; RPBE's is often many powers of ten above the others', and can give false etching), and the face keeps its structure. In a cycle, residues stay on top and block the face, and a solid that their chemical potentials favour is only noted. The precursor was also run by itself, on the steps that all its cycles on this face share, and once more with its metal's carbides, nitrides, oxides and phosphides free to grow and one atomic layer of the film within reach. Any carbon of its own can also become graphite, with no barrier, in a third such run, and in no other. In those three its own O, and its N except on a nitride, are crowded as its other fragments are. No other solid has a surface of its own, so the model can miss the growth of an oxide that ends a real window. The cycles ended sooner only where they repeated exactly, or were very slow to integrate. Any others are marked as still changing if their deposit varied by over 5% plus 0.005 atoms a nm² in the last 30, unless they swing. A swing's mean can depend on the time steps. The metal and each calculated compound of the film's two elements can grow, with no barrier to nucleation or to mixing, though a bare metal atom reaches a compound only through its pure solid, and one atomic layer of the earlier film can react in each cycle, or in the whole of a reactant's run by itself. Many windows rest on that depth. Si or B that nothing takes up stays adsorbed, so its dose limits itself by assumption. Bare foreign adatoms that are under 1e-20 a site name no solid, unless the face also holds islands of them, or bare carbon chains. A gas whose solids weren't calculated is assumed to have another halide's vapour pressure: IrCl3 takes IrI3's. In rev-vdW-DF2 at 300 °C, 37 pairs of one metal's like chlorides, bromides and iodides, of which at least one was under 100 Pa, differed by a mean 0.8 powers of ten (6% of the free energy of vaporisation), and Mo's and Rh's fluorides by up to 4.", "crowding": "A fragment's binding weakens as in DFT's layers of it, or of one with the same two or more atoms other than H, and steeply beyond the densest, which a small cell can make too sharp for a large ligand. Any other, and NH3, is raised by the layer's spreading pressure times its van der Waals footprint, and if it's volatile by at most its binding. Any attraction in DFT's layers is left out, unless single atoms gather into islands. A gas with a calculated vapour pressure counts as volatile above 1e-4 Pa, a sharp switch that can itself start or stop the growth. Only this cycle's own layers lend their curves, so another cycle on this face may crowd the same fragment differently. A molecule that may lie on top of the layer takes almost no room, so one that evaporates slowly can pile up past a layer. A metal complex's saddle is raised as its reactants are, and any other by the mean of its two sides. There are no hydrogen bonds between unlike species, so NH3 and H2O are hindered too much. In 5678 of our rev-vdW-DF2 calculations of a fragment or a saddle in a layer of another, made after this rule was chosen, the mean rise was 0.52 eV, and 0.80 eV by this rule, whose mean error was 0.50 eV (77% of the rises' mean size). 40% of those layers were of O, CO, Cl or F, and 75% on pure metals. A full layer can jam, since a step's products need their whole size in it, which can give a false lack of growth. Growth can be very sensitive to those sizes: making one residue 7% smaller cut one cycle's a hundredfold, and giving fragments that differ only in H their own sizes, in place of one, moved some onsets by over 200 K, in several functionals alike. The model also assumes that H crowds only H, that bare metal atoms crowd only each other, that a co-reactant's own O, N, halogen, Si, B, Al or Zn species crowd only each other (but for O beside a halide or oxide precursor), and that all the rest crowd each other. In DFT's layers those groups do crowd each other. The assumption stands in for a real layer's defects and for reactions on top of it, so the groups' amounts can add up to more than a real face holds. One further run has a single group. Where a layer was calculated in two cells, and its lone fragment binds more strongly in the wider one than in the narrower, that gain is left out, as is any smaller repulsion."}, "checks_against_measurements": ["This model missed our pass mark against published processes (70% of each outcome right, and temperatures within 50 K, better than guessing their median and 75% in order). So did an earlier version, whose cases guided its changes. It ran at its own doses, on flat faces, and is fitted to no case, but wasn't built blind to any. Growth counted, self-limited or not, at any temperature that the paper tried, unless one foreign solid stayed favoured. The figures are rev-vdW-DF2's. Its new cases are too few for a pass. Of 6 processes that grew the metal, it grew it in 3, but all of those are just old cases with one more dose. In 6 that grew an oxide or a nitride, it grew no metal, but nothing else either. For 7 precursors, its temperatures of decomposition were a mean 219 K from the published ones (42% of the absolute temperature; +162 K with its sign), or 120 K (23%; +40 K) if their carbon can become graphite, against 85 K for guessing their median. Many of the published ones are only upper bounds, and one is disputed. On the old cases, which are no test of the changes, it grew the metal in 19 of the 24 that did (RPBE in 4, and rev-vdW-DF2 in 2 if every adsorbate crowds every other), and wrongly in 3 of the 11 that didn't. It was off by 78 K (16%; +58 K) in 18 lowest reported temperatures of growth, against 47 K for guessing, and by 267 K (50%; +255 K) in 8 of decomposition, or 126 K (24%; +37 K) with graphite, against 86 K. Temperatures outside 50 to 650 °C count as those ends, and without graphite 9 of the 15 precursors didn't decompose below 650 °C. Most of the processes that grew the metal burn the ligands of Ru, Rh or Ir, and none confirms the model's growth from a chloride, or of a silicide or an aluminide.", "Against the tabulated enthalpies of 26 whole reactions of 12 precursors (halides, carbonyls and RuO₄), for each molecule of precursor, the mean absolute error was 1.57 eV (47% of the mean size) in rev-vdW-DF2, 1.59 (47%) in r²SCAN+rVV10, 1.94 (57%) in optB88-vdW and 1.76 (52%) in RPBE. Every one was too far uphill in every method, so the methods' spread doesn't show this error. VASP repeated three of them in all but RPBE, and was a further 0.05 to 0.36 eV uphill (2% to 13% of the error). In rev-vdW-DF2, 93 differences between them of over 0.3 eV (5.1 on average) were 15% off, and 95% had the right sign. So rev-vdW-DF2 missed our pass mark (0.5 eV and 15%). For 3 that burn two precursors' ligands, the mean absolute error was 5.53 eV (8.9% of the mean size) in rev-vdW-DF2, 4.46 (7.1%) in r²SCAN+rVV10, 5.67 (9.1%) in optB88-vdW and 4.88 (7.8%) in RPBE. So rev-vdW-DF2 missed our pass mark (the same).", "Against 15 barriers of small molecules on Ru, Rh, Ir and NiAl, derived from measurements (three are those of functionals that match molecular beams, one of them RPBE), the mean absolute error was 0.41 eV (46% of the mean size) in rev-vdW-DF2, 0.50 (55%) in r²SCAN+rVV10, 0.35 (39%) in optB88-vdW and 0.16 (18%) in RPBE. On average rev-vdW-DF2 put the 7 from the gas 0.56 eV (77%) too low, the 5 splittings on the surface 0.29 eV (31%) too low and the 3 recombinations 0.28 eV (22%) too high. In rev-vdW-DF2, 29 differences between them of over 0.2 eV (0.87 on average) were 58% off, and 86% had the right sign. So rev-vdW-DF2 missed our pass mark (0.2 eV and 25%, with differences under 50% off and 85% right in sign). RPBE met it. Trends between faces are barely tested. No measured case had a halogen, a precursor or a large ligand, or was on Mo or a silicide.", "Against 9 binding energies of H, O and small molecules on Ru, Rh and Ir, derived from measurements, the mean absolute error was 0.33 eV (29% of the mean size) in rev-vdW-DF2, 0.49 (43%) in r²SCAN+rVV10, 0.33 (29%) in optB88-vdW and 0.29 (25%) in RPBE. In rev-vdW-DF2, all of them were too strong. RPBE's error is mostly that of NH₃ and two alkanes, which it binds too weakly or not at all. In rev-vdW-DF2, 7 differences between them of over 0.2 eV (0.61 on average) were 25% off, and 100% had the right sign. So rev-vdW-DF2 missed our pass mark (0.2 eV and 25%, with differences under 50% off and 85% right in sign). Trends between faces are barely tested. No measured case had a halogen, a precursor or a large ligand, or was on Mo or a compound."], "this_network": {"fragments": 80, "steps": {"with a saddle": 106, "with no saddle on their lowest proposed path": 7, "with an estimated top": 5, "dropped, since a fragment of theirs falls apart by itself": 1}, "layers": 17}, "how_steps_are_given": "Each functional's list is the reaction energy and the barrier (electronic, in eV), and log10 of the rate constant per second at 200, 300 and 400 °C. All are for the bare face, and count from reactants that lie apart, so crowding changes them. A rate is the constant times each reactant's coverage, and a landing's is for one site at its dose's pressure. The bonds and the prefactor are rev-vdW-DF2's, and the prefactor goes with the electronic barrier at 300 °C. The lists of fastest steps rank only scissions, chosen transfers and desorption, and not additions or most other reverse steps, which may be faster.", "cycle": {"simulation": "rev-vdW-DF2's at 225 °C", "outcome": "unlimited growth, with solid C favoured", "its last cycle's balance for each Ir atom, to two figures, without traces but with side reactions, which an endless supply of gas can make huge": "Ir(acac)3(g) + 1.4 SiHCl3(g) + 5.7 H2(g) → 0.062 Ir3Si4(s) + 0.019 Ir3Si5(s) + 0.13 Ir4Si5(s) + 0.25 IrSi(s) + 2.7 CH3CHCH2(g) + 0.3 CH3CHO(g) + 0.22 SiCl2(g) + 2.4 CH2CO(g) + 0.62 C2H4(g) + 0.3 CO2(g) + 3.9 HCl(g) + 2.7 H2O(g)", "doubt": "For its gases to leave at 225 °C, the model's crowding has to weaken their binding: SiCl2's by at least 1.1 eV. On a real face they may stay, or react in another way.", "route": "One closed route along that cycle's net flows, for one unit of Ir4Si5. Others run beside it, so its net reaction needn't be the balance.", "net": {"reaction": "4 Ir(acac)3(g) + 5 SiHCl3(g) + 23 H2(g) → Ir4Si5(s) + 12 CH3CHCH2(g) + 12 CH2CO(g) + 15 HCl(g) + 12 H2O(g)", "electronic energy, and free energy at 200, 300 and 400 °C with each gas at 1 bar, in eV": {"rev-vdW-DF2": [16.49, -1.11, -4.94, -8.67], "r²SCAN+rVV10": [17.65, 0.05, -3.78, -7.51], "optB88-vdW": [18.53, 0.93, -2.9, -6.62], "RPBE": [7.84, -9.76, -13.59, -17.32]}, "agreement": "The functionals agree on the sign at 300 °C, where they differ by up to 10.69 eV, or 170% of its mean size.", "by_other_methods": {"about": "Enthalpy at 298 K, partly from measurement. The gases and the solid's free atoms are in each method, in Gaussians, with rev-vdW-DF2's vibrations. The atoms condense by their elements' measured enthalpies of sublimation (CRC Handbook, 2000), and a compound forms from its elements in rev-vdW-DF2. It has no spin–orbit coupling, whose lowering of a heavy atom would put deposition further downhill. No rate or simulation uses it. Against the tabulated enthalpies of 12 reductions of gaseous halides and oxides by H₂, the mean absolute error was 0.46 eV (20% of the mean size) in ωB97M-V, 0.55 (23%) in ωB97M(2) and 0.35 (15%) in CCSD(T). So ωB97M-V missed our pass mark (0.5 eV and 15%). On the 26 reactions by which the slabs' methods were checked, the mean absolute error was 0.72 eV (21% of the mean size) in ωB97M-V, 0.85 (25%) in ωB97M(2) and 0.32 (9.4%) in CCSD(T). On the 3 that burn ligands, the mean absolute error was 1.68 eV (2.7% of the mean size) in ωB97M-V, 1.68 (2.7%) in ωB97M(2) and 0.32 (2.1%) in CCSD(T) (on the 1 that gave a value). No scored case had Rh or Ir.", "enthalpy_at_25_°C_eV": {"ωB97M-V": 15.48, "ωB97M(2)": 18.03}}}, "doses": [{"dose": "Ir(acac)3", "sum": "2 Ir3Si5(s) + 4 Ir(acac)3(g) + 19 H* → 10 IrSi(s) + 5/3 CH3C(O)CHC(CH2)O* + 31/3 CH3CHCH2(g) + 31/3 CH2CO(g) + 31/3 OH*", "steps": [{"step": "Ir(acac)3(g) → Ir(acac)3*", "times": "4", "rev-vdW-DF2": [-1.97, 0.0, 3.6, 3.5, 3.5], "r²SCAN+rVV10": [-2.53, 0.0, 3.6, 3.5, 3.5], "optB88-vdW": [-2.11, 0.0, 3.6, 3.5, 3.5], "RPBE": [0.66, 0.66, -12.2, -10.8, -9.9]}, {"step": "Ir(acac)3* → Ir(acac)2* + acac*", "times": "4", "note": "Its top is the highest of several saddles.", "rev-vdW-DF2": [-3.34, 1.18, 0.9, 3.0, 4.5], "r²SCAN+rVV10": [-3.69, 1.1, 1.6, 3.6, 5.0], "optB88-vdW": [-3.14, 1.26, 0.0, 2.2, 3.9], "RPBE": [-2.54, 1.48, -2.3, 0.3, 2.2], "bonds_at_the_saddle": "Ir–O 2.07 Å", "log10_prefactor": 13.3}, {"step": "Ir(acac)2* → Ir(acac)* + acac*", "times": "4", "rev-vdW-DF2": [-0.49, 0.51, 7.5, 8.5, 9.1], "r²SCAN+rVV10": [-0.57, 0.65, 6.0, 7.2, 8.1], "optB88-vdW": [-0.28, 0.46, 8.1, 8.9, 9.5], "RPBE": [-0.07, 0.36, 9.1, 9.8, 10.3], "bonds_at_the_saddle": "Ir–O 3.24 Å", "log10_prefactor": 12.9}, {"step": "Ir(acac)* → Ir(CH3C(O)CHC(CH2)O)* + H*", "times": "4", "rev-vdW-DF2": [-0.06, 0.68, 6.3, 7.2, 8.0], "r²SCAN+rVV10": [-0.29, 0.72, 5.8, 6.9, 7.7], "optB88-vdW": [0.12, 0.72, 5.8, 6.8, 7.6], "RPBE": [0.12, 0.89, 4.0, 5.4, 6.4], "bonds_at_the_saddle": "C–H 1.66 Å", "log10_prefactor": 13.2}, {"step": "Ir(CH3C(O)CHC(CH2)O)* → Ir* + CH3C(O)CHC(CH2)O*", "times": "4", "note": "Its top is the highest of several saddles.", "rev-vdW-DF2": [-0.16, 1.05, 1.8, 3.8, 5.1], "r²SCAN+rVV10": [-0.19, 1.36, -1.4, 1.1, 2.9], "optB88-vdW": [-0.05, 0.88, 3.7, 5.3, 6.5], "RPBE": [0.21, 0.85, 3.9, 5.5, 6.6], "bonds_at_the_saddle": "Ir–C 3.05 Å", "log10_prefactor": 13.0}, {"step": "acac* → CH3C(O)CHC(CH2)O* + H*", "times": "8", "rev-vdW-DF2": [-0.31, 0.46, 10.2, 10.8, 11.3], "r²SCAN+rVV10": [-0.55, 0.5, 9.7, 10.5, 11.0], "optB88-vdW": [-0.17, 0.34, 11.4, 11.9, 12.2], "RPBE": [-0.15, 0.2, 12.9, 13.1, 13.1], "bonds_at_the_saddle": "C–H 1.42 Å", "log10_prefactor": 14.9}, {"step": "CH3C(O)CHC(CH2)O* → CH3C(O)CHCCH2* + O*", "times": "31/3", "rev-vdW-DF2": [1.0, 1.42, -0.4, 2.2, 4.0], "r²SCAN+rVV10": [1.21, 1.6, -2.3, 0.6, 2.7], "optB88-vdW": [0.82, 1.22, 1.7, 4.0, 5.5], "RPBE": [0.71, 1.16, 2.4, 4.5, 6.0], "bonds_at_the_saddle": "C–O 2.47 Å", "log10_prefactor": 14.7}, {"step": "CH3C(O)CHCCH2* → CH2CCH* + CH3CO*", "times": "31/3", "rev-vdW-DF2": [0.27, 0.84, 3.7, 5.2, 6.2], "r²SCAN+rVV10": [-0.1, 0.66, 5.6, 6.7, 7.5], "optB88-vdW": [0.52, 1.0, 2.0, 3.8, 5.0], "RPBE": [0.41, 1.06, 1.3, 3.2, 4.6], "bonds_at_the_saddle": "C–C 2.19 Å", "log10_prefactor": 12.5}, {"step": "CH3CO* → CH2CO* + H*", "times": "31/3", "rev-vdW-DF2": [0.3, 1.09, 2.4, 4.2, 5.4], "r²SCAN+rVV10": [0.12, 1.05, 2.8, 4.5, 5.7], "optB88-vdW": [0.44, 1.22, 1.0, 3.0, 4.4], "RPBE": [0.43, 1.28, 0.4, 2.5, 4.0], "bonds_at_the_saddle": "C–H 1.65 Å", "log10_prefactor": 13.7}, {"step": "CH2CCH* + H* → CH3CCH*", "times": "31/3", "rev-vdW-DF2": [-0.43, 0.55, 7.6, 8.6, 9.2], "r²SCAN+rVV10": [-0.23, 0.81, 4.9, 6.3, 7.3], "optB88-vdW": [-0.62, 0.39, 9.3, 10.0, 10.4], "RPBE": [-0.68, 0.44, 8.8, 9.6, 10.1], "bonds_at_the_saddle": "C–H 1.65 Å", "log10_prefactor": 13.4}, {"step": "CH3CCH* + H* → CH3CHCH*", "times": "31/3", "rev-vdW-DF2": [-0.09, 0.85, 4.0, 5.6, 6.7], "r²SCAN+rVV10": [0.07, 0.96, 2.8, 4.6, 5.8], "optB88-vdW": [-0.19, 0.87, 3.8, 5.4, 6.5], "RPBE": [-0.23, 0.82, 4.3, 5.8, 6.9], "bonds_at_the_saddle": "C–H 1.62 Å", "log10_prefactor": 13.0}, {"step": "CH3CHCH* + H* → CH3CHCH2*", "times": "31/3", "rev-vdW-DF2": [-0.19, 0.55, 7.2, 8.2, 8.9], "r²SCAN+rVV10": [-0.04, 0.78, 4.8, 6.2, 7.2], "optB88-vdW": [-0.32, 0.48, 8.0, 8.8, 9.4], "RPBE": [-0.18, 0.59, 6.8, 7.8, 8.6], "bonds_at_the_saddle": "C–H 1.69 Å", "log10_prefactor": 13.0}, {"step": "CH3CHCH2* → CH3CHCH2(g)", "times": "31/3", "rev-vdW-DF2": [1.16, 1.16, 6.3, 8.3, 9.7], "r²SCAN+rVV10": [1.44, 1.44, 3.3, 5.9, 7.6], "optB88-vdW": [1.09, 1.09, 7.0, 8.9, 10.2], "RPBE": [0.24, 0.24, 13.0, 13.1, 13.1], "log10_prefactor": 18.5}, {"step": "CH2CO* → CH2CO(g)", "times": "31/3", "rev-vdW-DF2": [2.06, 2.06, -2.6, 1.0, 3.6], "r²SCAN+rVV10": [2.45, 2.45, -6.8, -2.4, 0.6], "optB88-vdW": [1.93, 1.93, -1.2, 2.2, 4.6], "RPBE": [1.24, 1.24, 6.2, 8.3, 9.8], "log10_prefactor": 19.2}, {"step": "H* + O* → OH*", "times": "31/3", "rev-vdW-DF2": [-1.06, 0.36, 9.6, 10.2, 10.6], "r²SCAN+rVV10": [-1.05, 0.49, 8.3, 9.1, 9.7], "optB88-vdW": [-1.09, 0.38, 9.5, 10.1, 10.5], "RPBE": [-1.2, 0.29, 10.4, 10.9, 11.2], "bonds_at_the_saddle": "O–H 1.57 Å", "log10_prefactor": 13.4}, {"step": "Ir* → Ir(s)", "times": "4", "reaction_energy_eV": {"rev-vdW-DF2": -1.2, "r²SCAN+rVV10": -1.33, "optB88-vdW": -1.1, "RPBE": -1.08}}, {"step": "1/2 Ir3Si5(s) → 3/2 IrSi(s) + Si*", "times": "20/3", "reaction_energy_eV": {"rev-vdW-DF2": -0.11, "r²SCAN+rVV10": -0.02, "optB88-vdW": -0.1, "RPBE": -0.1}}, {"step": "3/5 Ir(s) + Si* → 1/5 Ir3Si5(s)", "times": "20/3", "reaction_energy_eV": {"rev-vdW-DF2": -0.43, "r²SCAN+rVV10": -0.56, "optB88-vdW": -0.44, "RPBE": -0.45}}]}, {"dose": "SiHCl3", "sum": "5/2 Ir4Si5(s) + 5/3 CH3C(O)CHC(CH2)O* + 5 SiHCl3(g) → 10 IrSi(s) + 5/3 CH3CHCH2(g) + 5/3 CH2CO(g) + 15/2 SiCl2* + 5/3 OH*", "steps": [{"step": "CH3C(O)CHC(CH2)O* → CH3C(O)CHCCH2* + O*", "times": "5/3", "values": "as above"}, {"step": "CH3C(O)CHCCH2* → CH2CCH* + CH3CO*", "times": "5/3", "values": "as above"}, {"step": "SiHCl3(g) → SiHCl3*", "times": "5", "rev-vdW-DF2": [-0.47, 0.0, 4.8, 4.8, 4.8], "r²SCAN+rVV10": [-0.54, 0.0, 4.8, 4.8, 4.8], "optB88-vdW": [-0.55, 0.0, 4.8, 4.8, 4.8], "RPBE": [0.25, 0.25, -1.2, -0.5, 0.0]}, {"step": "SiHCl3* → SiCl3* + H*", "times": "5", "rev-vdW-DF2": [-1.4, 0.04, 11.7, 11.7, 11.8], "r²SCAN+rVV10": [-1.67, 0.02, 11.9, 11.9, 11.9], "optB88-vdW": [-1.21, 0.09, 11.2, 11.3, 11.4], "RPBE": [-1.03, 0.15, 10.5, 10.8, 11.0], "bonds_at_the_saddle": "Si–H 1.56 Å", "log10_prefactor": 12.1}, {"step": "SiCl3* → SiCl2* + Cl*", "times": "5", "rev-vdW-DF2": [-0.67, 0.02, 12.5, 12.5, 12.6], "r²SCAN+rVV10": [-0.78, 0.03, 12.4, 12.4, 12.5], "optB88-vdW": [-0.65, 0.02, 12.5, 12.5, 12.5], "RPBE": [-0.75, 0.05, 12.1, 12.2, 12.3], "bonds_at_the_saddle": "Cl–Si 2.49 Å", "log10_prefactor": 12.7}, {"step": "CH3CO* → CH2CO* + H*", "times": "5/3", "values": "as above"}, {"step": "CH2CCH* + H* → CH3CCH*", "times": "5/3", "values": "as above"}, {"step": "CH3CCH* + H* → CH3CHCH*", "times": "5/3", "values": "as above"}, {"step": "CH3CHCH* + H* → CH3CHCH2*", "times": "5/3", "values": "as above"}, {"step": "CH3CHCH2* → CH3CHCH2(g)", "times": "5/3", "values": "as above"}, {"step": "CH2CO* → CH2CO(g)", "times": "5/3", "values": "as above"}, {"step": "H* + O* → OH*", "times": "5/3", "values": "as above"}, {"step": "Ir4Si5(s) → 4 IrSi(s) + Si*", "times": "5/2", "reaction_energy_eV": {"rev-vdW-DF2": -0.02, "r²SCAN+rVV10": 0.09, "optB88-vdW": 0.02, "RPBE": 0.01}}, {"step": "Cl* + Si* → SiCl*", "times": "5/2", "rev-vdW-DF2": [0.21, 0.62, 5.9, 7.0, 7.8], "r²SCAN+rVV10": [0.24, 0.74, 4.6, 6.0, 7.0], "optB88-vdW": [0.2, 0.55, 6.6, 7.6, 8.4], "RPBE": [0.13, 0.71, 4.9, 6.3, 7.2], "bonds_at_the_saddle": "Si–Cl 2.14 Å", "log10_prefactor": 12.5}, {"step": "SiCl* + Cl* → SiCl2*", "times": "5/2", "rev-vdW-DF2": [0.03, 0.39, 8.5, 9.2, 9.7], "r²SCAN+rVV10": [0.03, 0.42, 8.1, 8.9, 9.5], "optB88-vdW": [-0.01, 0.36, 8.7, 9.4, 9.9], "RPBE": [0.24, 0.52, 7.1, 8.0, 8.7], "bonds_at_the_saddle": "Si–Cl 3.60 Å", "log10_prefactor": 12.6}]}, {"dose": "H2", "sum": "20 IrSi(s) + 15/2 SiCl2* + 23 H2(g) + 12 OH* → 2 Ir3Si5(s) + 7/2 Ir4Si5(s) + 15 HCl(g) + 12 H2O(g) + 19 H*", "steps": [{"step": "SiCl2* → SiCl* + Cl*", "times": "15/2", "rev-vdW-DF2": [-0.03, 0.36, 9.1, 9.8, 10.2], "r²SCAN+rVV10": [-0.03, 0.39, 8.7, 9.4, 10.0], "optB88-vdW": [0.01, 0.38, 8.9, 9.6, 10.1], "RPBE": [-0.24, 0.28, 9.9, 10.4, 10.8], "bonds_at_the_saddle": "Si–Cl 3.60 Å", "log10_prefactor": 12.9}, {"step": "H2(g) → H2*", "times": "23", "rev-vdW-DF2": [-0.06, 0.0, 5.8, 5.7, 5.7], "r²SCAN+rVV10": [-0.07, 0.0, 5.8, 5.7, 5.7], "optB88-vdW": [-0.07, 0.0, 5.8, 5.7, 5.7], "RPBE": [0.02, 0.02, 5.8, 5.7, 5.7]}, {"step": "SiCl* → Cl* + Si*", "times": "15/2", "rev-vdW-DF2": [-0.21, 0.41, 8.2, 9.0, 9.5], "r²SCAN+rVV10": [-0.24, 0.5, 7.3, 8.2, 8.8], "optB88-vdW": [-0.2, 0.36, 8.8, 9.5, 9.9], "RPBE": [-0.13, 0.58, 6.4, 7.5, 8.2], "bonds_at_the_saddle": "Si–Cl 2.14 Å", "log10_prefactor": 12.6}, {"step": "3/2 IrSi(s) + Si* → 1/2 Ir3Si5(s)", "times": "4", "reaction_energy_eV": {"rev-vdW-DF2": 0.11, "r²SCAN+rVV10": 0.02, "optB88-vdW": 0.1, "RPBE": 0.1}}, {"step": "4 IrSi(s) + Si* → Ir4Si5(s)", "times": "7/2", "reaction_energy_eV": {"rev-vdW-DF2": 0.02, "r²SCAN+rVV10": -0.09, "optB88-vdW": -0.02, "RPBE": -0.01}}, {"step": "H2* → 2 H*", "times": "23", "rev-vdW-DF2": [-0.66, 0.42, 6.4, 7.2, 7.7], "r²SCAN+rVV10": [-0.99, 0.4, 6.6, 7.3, 7.8], "optB88-vdW": [-0.51, 0.43, 6.4, 7.1, 7.7], "RPBE": [-0.48, 0.53, 5.3, 6.2, 6.9], "bonds_at_the_saddle": "H–H 0.79 Å", "log10_prefactor": 10.9}, {"step": "Cl* + H* → HCl*", "times": "15", "rev-vdW-DF2": [1.39, 1.47, -1.6, 1.0, 2.8], "r²SCAN+rVV10": [1.67, 1.75, -4.6, -1.4, 0.7], "optB88-vdW": [1.33, 1.43, -1.2, 1.3, 3.1], "RPBE": [1.32, 1.55, -2.4, 0.3, 2.2], "bonds_at_the_saddle": "Cl–H 1.55 Å", "log10_prefactor": 13.9}, {"step": "HCl* → HCl(g)", "times": "15", "rev-vdW-DF2": [0.34, 0.34, 10.9, 11.4, 11.7], "r²SCAN+rVV10": [0.39, 0.39, 10.3, 10.9, 11.4], "optB88-vdW": [0.36, 0.36, 10.6, 11.2, 11.6], "RPBE": [0.0, 0.0, 13.0, 13.1, 13.1], "log10_prefactor": 14.4}, {"step": "OH* + H* → H2O*", "times": "12", "rev-vdW-DF2": [0.89, 1.1, 1.2, 3.2, 4.6], "r²SCAN+rVV10": [1.04, 1.25, -0.4, 1.9, 3.5], "optB88-vdW": [0.91, 1.16, 0.6, 2.6, 4.1], "RPBE": [0.87, 1.15, 0.7, 2.7, 4.2], "bonds_at_the_saddle": "O–H 1.22 Å", "log10_prefactor": 12.8}, {"step": "H2O* → H2O(g)", "times": "12", "rev-vdW-DF2": [0.73, 0.73, 8.5, 9.6, 10.4], "r²SCAN+rVV10": [0.92, 0.92, 6.5, 8.0, 9.0], "optB88-vdW": [0.68, 0.68, 9.0, 10.1, 10.8], "RPBE": [0.33, 0.33, 12.7, 13.1, 13.1], "log10_prefactor": 16.0}]}]}, "competing_reactions": {"fastest_steps_of_each_reactant_and_ligand": {"Ir(acac)3*": [{"step": "Ir(acac)3* → Ir(acac)3(g)", "rev-vdW-DF2": [1.97, 1.97, 0.7, 4.3, 6.8], "r²SCAN+rVV10": [2.53, 2.53, -5.3, -0.7, 2.6], "optB88-vdW": [2.11, 2.11, -0.8, 3.0, 5.7], "RPBE": [-0.66, 0.0, 13.0, 13.1, 13.1], "log10_prefactor": 21.6}, {"step": "Ir(acac)3* → Ir(acac)2* + acac*", "values": "as above"}, {"step": "Ir(acac)3* → Ir(CH3C(O)CHC(CH2)O)(acac)2* + H*", "rev-vdW-DF2": [-1.94, 1.17, 1.0, 2.9, 4.2], "r²SCAN+rVV10": [-2.24, 1.07, 2.1, 3.8, 5.0], "optB88-vdW": [-1.95, 1.31, -0.5, 1.6, 3.1], "RPBE": [-1.21, 1.58, -3.4, -0.7, 1.1], "bonds_at_the_saddle": "C–H 1.83 Å", "log10_prefactor": 13.2}], "SiHCl3*": [{"step": "SiHCl3* → SiHCl3(g)", "rev-vdW-DF2": [0.47, 0.47, 11.3, 12.0, 12.5], "r²SCAN+rVV10": [0.54, 0.54, 10.6, 11.4, 12.0], "optB88-vdW": [0.55, 0.55, 10.5, 11.4, 12.0], "RPBE": [-0.25, 0.0, 13.0, 13.1, 13.1], "log10_prefactor": 16.2}, {"step": "SiHCl3* → SiCl3* + H*", "values": "as above"}, {"step": "SiHCl3* → SiHCl2* + Cl*", "note": "Its top isn't a converged saddle, but is held where a learned potential's was.", "rev-vdW-DF2": [-1.78, 0.12, 10.8, 11.0, 11.2], "r²SCAN+rVV10": [-2.07, 0.1, 11.0, 11.2, 11.3], "optB88-vdW": [-1.59, 0.15, 10.4, 10.7, 10.9], "RPBE": [-1.5, 0.17, 10.3, 10.6, 10.8], "log10_prefactor": 12.1}], "H2*": [{"step": "H2* → H2(g)", "rev-vdW-DF2": [0.06, 0.06, 11.8, 11.7, 11.6], "r²SCAN+rVV10": [0.07, 0.07, 11.6, 11.6, 11.5], "optB88-vdW": [0.07, 0.07, 11.7, 11.6, 11.6], "RPBE": [-0.02, 0.0, 12.6, 12.4, 12.2], "log10_prefactor": 12.2}, {"step": "H2* → 2 H*", "values": "as above"}], "acac*": [{"step": "acac* → CH3C(O)CHC(CH2)O* + H*", "values": "as above"}]}, "the_precursor_alone": {"about": "One dose and purge of the precursor on the clean face at 400 °C, in rev-vdW-DF2's simulation.", "gases_given_off_less_taken_up_per_nm2": {"CH2CO(g)": 180, "C2H4(g)": 160, "Ir(acac)3(g)": -60, "CO(g)": 59, "CO2(g)": 58, "H2(g)": 27, "CH3CHCH2(g)": 22}, "left_on_each_nm2": {"OH*": 0.7, "O*": 0.21}, "one_of_its_routes": "Ir(acac)3(g) → Ir(s) + 3/2 CH3CHCH2(g) + 3 CH2CO(g) + 3/2 C2H4(g) + 3/2 CO2(g)", "steps": [{"step": "Ir(acac)3(g) → Ir(acac)3*", "values": "as above"}, {"step": "Ir(acac)3* → Ir(acac)2* + acac*", "values": "as above"}, {"step": "Ir(acac)2* → Ir(acac)* + acac*", "values": "as above"}, {"step": "Ir(acac)* → Ir(CH3C(O)CHC(CH2)O)* + H*", "values": "as above"}, {"step": "Ir(CH3C(O)CHC(CH2)O)* → Ir* + CH3C(O)CHC(CH2)O*", "values": "as above"}, {"step": "acac* → CH3C(O)CHC(CH2)O* + H*", "times": "2", "values": "as above"}, {"step": "CH3C(O)CHC(CH2)O* → CH3C(O)CHCCH2* + O*", "times": "3", "values": "as above"}, {"step": "CH3C(O)CHCCH2* → CH2CCH* + CH3CO*", "times": "3", "values": "as above"}, {"step": "CH2CCH* → CHC* + CH2*", "times": "3/2", "rev-vdW-DF2": [0.44, 1.39, -0.7, 1.8, 3.5], "r²SCAN+rVV10": [0.36, 1.69, -3.9, -0.8, 1.3], "optB88-vdW": [0.43, 1.28, 0.4, 2.7, 4.3], "RPBE": [0.4, 1.31, 0.1, 2.5, 4.1], "bonds_at_the_saddle": "C–C 1.93 Å", "log10_prefactor": 14.0}, {"step": "CH3CO* → CH2CO* + H*", "times": "3", "values": "as above"}, {"step": "CH2CO* → CH2CO(g)", "times": "3", "values": "as above"}, {"step": "CH2* → CH* + H*", "times": "3/2", "rev-vdW-DF2": [0.76, 1.2, 1.6, 3.6, 5.0], "r²SCAN+rVV10": [0.79, 1.27, 0.8, 3.0, 4.5], "optB88-vdW": [0.79, 1.28, 0.7, 2.9, 4.5], "RPBE": [0.85, 1.28, 0.8, 2.9, 4.5], "bonds_at_the_saddle": "C–H 1.63 Å", "log10_prefactor": 14.2}, {"step": "CH* + O* → HCO*", "times": "3/2", "rev-vdW-DF2": [-1.03, 0.23, 10.5, 11.0, 11.3], "r²SCAN+rVV10": [-1.06, 0.4, 8.7, 9.5, 10.0], "optB88-vdW": [-0.99, 0.16, 11.3, 11.6, 11.8], "RPBE": [-1.14, 0.09, 12.1, 12.2, 12.4], "bonds_at_the_saddle": "C–O 2.22 Å", "log10_prefactor": 13.0}, {"step": "HCO* → CO* + H*", "times": "3/2", "rev-vdW-DF2": [-0.1, 0.98, 4.3, 6.0, 7.2], "r²SCAN+rVV10": [-0.1, 1.13, 2.8, 4.7, 6.1], "optB88-vdW": [-0.07, 0.97, 4.5, 6.1, 7.3], "RPBE": [-0.16, 0.89, 5.3, 6.8, 7.9], "bonds_at_the_saddle": "C–H 1.30 Å", "log10_prefactor": 14.6}, {"step": "CH2CCH* + H* → CH3CCH*", "times": "3/2", "values": "as above"}, {"step": "CH3CCH* + H* → CH3CHCH*", "times": "3/2", "values": "as above"}, {"step": "CH3CHCH* + H* → CH3CHCH2*", "times": "3/2", "values": "as above"}, {"step": "CH3CHCH2* → CH3CHCH2(g)", "times": "3/2", "values": "as above"}, {"step": "CHC* + H* → C2H2*", "times": "3/2", "rev-vdW-DF2": [-0.57, 0.7, 6.2, 7.4, 8.3], "r²SCAN+rVV10": [-0.43, 1.04, 2.6, 4.5, 5.8], "optB88-vdW": [-0.71, 0.57, 7.6, 8.6, 9.3], "RPBE": [-0.63, 0.61, 7.2, 8.3, 9.0], "bonds_at_the_saddle": "C–H 1.62 Å", "log10_prefactor": 13.6}, {"step": "C2H2* + H* → CH2CH*", "times": "3/2", "rev-vdW-DF2": [-0.19, 0.86, 4.1, 5.6, 6.7], "r²SCAN+rVV10": [-0.09, 0.92, 3.4, 5.1, 6.3], "optB88-vdW": [-0.23, 0.95, 3.1, 4.8, 6.0], "RPBE": [-0.33, 0.84, 4.2, 5.7, 6.8], "bonds_at_the_saddle": "C–H 1.60 Å", "log10_prefactor": 13.2}, {"step": "CH2CH* + H* → C2H4*", "times": "3/2", "rev-vdW-DF2": [-0.15, 0.56, 7.1, 8.2, 8.9], "r²SCAN+rVV10": [0.01, 0.8, 4.6, 6.1, 7.1], "optB88-vdW": [-0.28, 0.49, 7.9, 8.8, 9.4], "RPBE": [-0.21, 0.56, 7.1, 8.2, 8.9], "bonds_at_the_saddle": "C–H 1.67 Å", "log10_prefactor": 13.1}, {"step": "C2H4* → C2H4(g)", "times": "3/2", "rev-vdW-DF2": [1.16, 1.16, 5.3, 7.4, 8.8], "r²SCAN+rVV10": [1.43, 1.43, 2.4, 5.0, 6.7], "optB88-vdW": [1.08, 1.08, 6.2, 8.1, 9.4], "RPBE": [0.47, 0.47, 12.7, 13.1, 13.1], "log10_prefactor": 17.6}, {"step": "CO* + O* → CO2*", "times": "3/2", "rev-vdW-DF2": [-0.41, 0.23, 10.5, 10.9, 11.2], "r²SCAN+rVV10": [-0.5, 0.22, 10.5, 10.9, 11.3], "optB88-vdW": [-0.34, 0.21, 10.6, 11.1, 11.3], "RPBE": [-0.39, 0.19, 10.9, 11.3, 11.5], "bonds_at_the_saddle": "C–O 2.06 Å", "log10_prefactor": 12.9}, {"step": "CO2* → CO2(g)", "times": "3/2", "rev-vdW-DF2": [0.97, 0.97, 6.3, 8.0, 9.2], "r²SCAN+rVV10": [1.22, 1.22, 3.6, 5.8, 7.3], "optB88-vdW": [0.95, 0.95, 6.6, 8.2, 9.4], "RPBE": [0.3, 0.3, 13.0, 13.1, 13.1], "log10_prefactor": 16.6}, {"step": "Ir* → Ir(s)", "values": "as above"}]}, "by_thermodynamics": {"about": "Each reactant's most favourable overall reaction by itself or with the film, whatever its rate, among the calculated solids and this network's gases, by rev-vdW-DF2's free energy at 300 °C.", "Ir(acac)3": {"reaction": "5 IrSi(s) + Ir(acac)3(g) → 2 Ir3Si(s) + 3 SiO2(s) + 39/4 C(s) + 21/4 CH4(g)", "electronic energy, and free energy at 200, 300 and 400 °C with each gas at 1 bar, in eV": {"rev-vdW-DF2": [-15.49, -17.62, -17.99, -18.34], "r²SCAN+rVV10": [-16.54, -18.67, -19.04, -19.38], "optB88-vdW": [-16.14, -18.26, -18.63, -18.98], "RPBE": [-13.31, -15.44, -15.81, -16.16]}, "agreement": "The functionals agree on the sign at 300 °C, where they differ by up to 3.23 eV, or 18% of its mean size."}, "SiHCl3": {"reaction": "IrSi(s) + SiHCl3(g) → 1/4 Ir4Si5(s) + 3/4 SiCl4(g) + 1/2 H2(g)", "electronic energy, and free energy at 200, 300 and 400 °C with each gas at 1 bar, in eV": {"rev-vdW-DF2": [-0.13, -0.17, -0.18, -0.18], "r²SCAN+rVV10": [-0.14, -0.19, -0.2, -0.2], "optB88-vdW": [-0.1, -0.14, -0.15, -0.16], "RPBE": [-0.05, -0.1, -0.1, -0.11]}, "agreement": "The functionals agree on the sign at 300 °C, where they differ by up to 0.10 eV, or 63% of its mean size."}, "H2": "none"}, "decomposition_in_the_gas": {"method": "Single points in Gaussian bases in our DFT code, on PBE0-D3(BJ) structures, for the single steps that a search with the learned potential OrbMol-v2 found likeliest. Saddles have transition-state theory's rates, and bonds that break without one a ceiling, from rejoining at every collision. The rates are for 10 Pa of the vapour in 100 Pa of N2, and are forward ones alone, so less is lost where the products rejoin. Surfaces, chains and routes of several steps aren't counted, and can be far faster. Against 5 measured rates of silanes' and aluminium alkyls' eliminations at high pressure, the rates were off by a mean factor of 18.1 in ωB97M-V, 19.8 in PBE0-D3(BJ) and 86.0 in r²SCAN-D4. As free-energy barriers, in ωB97M-V, 8 differences between them of over 0.2 eV (0.68 on average) were 29% off, and 100% had the right sign. So ωB97M-V missed our pass mark (tenfold, with differences under 50% off and 85% right in sign). No transition metal's rate was checked, nor the slowing at low pressure. These rates aren't in the simulation.", "Ir(acac)3": {"fastest_at_400_°C": "Ir(acac)3 → Ir(acac)2 + acac", "log10 of a ceiling on the calculated channels' forward rate per second at 200, 300 and 400 °C": {"ωB97M-V": [-12.3, -6.2, -2.0], "PBE0-D3(BJ)": [-11.5, -5.6, -1.4], "r²SCAN-D4": [-12.6, -6.5, -2.2], "ωB97M(2)": [-14.3, -7.9, -3.4]}}, "SiHCl3": {"fastest_at_400_°C": "SiHCl3 → SiCl2 + HCl", "log10 of the calculated channels' forward rate per second at 200, 300 and 400 °C": {"ωB97M-V": [-18.0, -12.5, -8.6], "PBE0-D3(BJ)": [-16.2, -11.0, -7.4], "r²SCAN-D4": [-15.6, -10.5, -7.0], "ωB97M(2)": [-18.8, -13.1, -9.2], "CCSD(T)": [-18.4, -12.8, -8.9]}}, "H2": {"fastest_at_400_°C": "H2 → 2 H", "log10 of a ceiling on the calculated channels' forward rate per second at 200, 300 and 400 °C": {"ωB97M-V": [-39.8, -31.6, -25.8], "PBE0-D3(BJ)": [-38.0, -30.1, -24.5], "r²SCAN-D4": [-39.4, -31.3, -25.6], "ωB97M(2)": [-39.8, -31.6, -25.8], "CCSD(T)": [-40.2, -31.9, -26.1]}}}}, "simulated_growth": {"about": "Simulated every 25 °C. Growth is the metal's atoms a nm² in the last cycle, and counts from 0.15. It's unlimited, as in chemical vapour deposition, if it's over 30 or if a dose of the precursor by itself still deposits over a quarter as much after 200 to 1,900 s of it, on the shared steps, which lack any traps or routes that this cycle's add. That deposit may then still be changing, by tenfold or more. What one reactant deposits otherwise is named at about that share, and etching is a net loss of the metal. Such rates assume an endless supply of gas. Self-limited growth needn't be saturated, since the cycle may clear the residues that stop a reactant by itself. A window is where growth is self-limited, the metal's share of the deposit is within 9 at.% of the film's, the precursor doesn't go on depositing with its residues, and no foreign solid is named. One is named only if it's favoured at the end of every dose (in unlimited growth, of the precursor's), among the elements and the incomplete set of compounds, nearly all binary, that were calculated. The face also has to hold over one atom a nm² of each of its foreign elements, even if only in whole ligands, so a solid may be favoured within a window too. Of several, the one that gains most for each of its atoms is named, though another may be more stable. Wherever growth passed those tests as self-limited, up to five cycles were also run with the precursor's dose 100 times as long, and likewise with that of any co-reactant with Al or Zn. The precursor's part of a deposit is its metal, and that co-reactant's is all the rest. Unless that part was then under 4.5 atoms a nm², or under 7.5 times the usual growth, whole runs followed with the dose 10 and 100 times as long, and one that swings gives its mean. A rise from one length to the next is steep if each usual dose's length adds over 0.15 atoms a nm², and over a quarter of the usual growth. Growth doesn't count as self-limited where that part passes 45 atoms a nm² (80 for the precursor on a metal, with a co-reactant of Si or B, or with one of Al or Zn where the precursor alone deposits under 0.15) with or after a steep rise, even if it then levels off. Where the hundredfold dose gave under 45, but over 13.5 and over 22.5 times the usual growth, a dose 1,000 times as long was run too, which counts only if its own rise is steep. All those runs start from the clean face, which a longer dose can poison sooner, so a rise can be missed. The amounts are given up to 400 °C, and not for the further runs. All four functionals put every checked deposition from a halide, a carbonyl or RuO4 too far uphill, by about half of its enthalpy's mean size, so a lack of growth, or etching, may be false even where they agree.", "doubt": "At 350 °C in optB88-vdW the deposit's ratio of Si to Ir is over an eighth off 1, so some or all of it is another silicide or the metal, though it counts as IrSi. Any metal from the precursor by itself grows at this compound face's rates, though it would soon cover the face, so such growth may be false. The precursor's carbon has no sink in the model's main runs, so any that stays shuts the face, and limits the growth by assumption. A lack of deposition by the precursor alone, or a window's upper end, is therefore no sign that it's stable. In the other limit, if its carbon can also become graphite with no barrier, which may be too easy, the precursor alone first goes on depositing at 250 °C in rev-vdW-DF2. Only bare C atoms and chains become graphite, so any other fragments can jam the face, and delay that by over 100 K. ", "rev-vdW-DF2": {"outcomes": {"50 to 200 °C": "no growth of IrSi, with solid SiO2 favoured", "225 to 275 °C": "unlimited growth, with solid C favoured", "300 to 375 °C": "unlimited growth, off the film's composition, with solid C favoured", "400 to 425 °C": "unlimited growth, off the film's composition, with solid SiO2 favoured", "450 to 650 °C": "unlimited growth, off the film's composition"}, "°C": [100, 150, 200, 250, 300, 350, 400], "Ir in a cycle": [0, 0.0088, 0.059, 0.71, 4.0, 18, 60], "Si in a cycle": [0, 0.011, 0.068, 0.87, 1.6, 2.3, 2.3], "Ir from the precursor alone, with no sink for its carbon": [0, 0, 0.0079, 0.45, 3.4, 15, 60], "Ir from the precursor alone, if its residues can form solids, and its carbon graphite, with no barrier": [0, 0, 0.0079, 0.45, 3.4, 15, 60], "C left in broken ligands by its first dose": [1.5, 9.4, 8.7, 3.3, 0.072, 0, 0], "at_200_°C_where_the_cycles_give_no_growth": {"left_on_each_nm2": {"OH*": 4.4, "SiCl2*": 4.1, "H*": 3.1, "CH3CO*": 0.23}, "most_limiting_step": "H2O* → H2O(g), in the dose and purge of H2. Its barrier on the bare face is 0.73 eV. Made ten times faster both ways, it raises the growth a few cycles later from 0.059 to 0.26, the most of 28 tried that pile up no residue. Over the last 20 of 200 more cycles the mean growth is 0.27 with that haste, and 0.059 without."}}, "r²SCAN+rVV10": {"outcomes": {"50 to 275 °C": "no growth of IrSi, with solid SiO2 favoured", "300 to 375 °C": "unlimited growth, with solid C favoured", "400 to 650 °C": "unlimited growth, off the film's composition, with solid C favoured"}, "°C": [100, 150, 200, 250, 300, 350, 400], "Ir in a cycle": [0, 0, 0.017, 0.033, 0.24, 1.2, 5.5], "Si in a cycle": [0, 0, 0.018, 0.043, 0.33, 1.6, 2.4], "Ir from the precursor alone, with no sink for its carbon": [0, 0, 0, 0, 0.099, 0.73, 4.5], "Ir from the precursor alone, if its residues can form solids, and its carbon graphite, with no barrier": [0, 0, 0, 0, 0.098, 0.7, 4.3], "C left in broken ligands by its first dose": [8.0, 12, 12, 9.3, 6.0, 2.5, 0.87], "at_275_°C_where_the_cycles_give_no_growth": {"left_on_each_nm2": {"H*": 5.3, "OH*": 4.8, "SiCl2*": 4.1, "Cl*": 0.13}, "most_limiting_step": "H2O* → H2O(g), in the dose and purge of H2. Its barrier on the bare face is 0.92 eV. Made ten times faster both ways, it raises the growth a few cycles later from 0.068 to 0.39, the most of 29 tried that pile up no residue. Over the last 20 of 200 more cycles the mean growth is 0.39 with that haste, and 0.068 without."}}, "optB88-vdW": {"outcomes": {"50 to 225 °C": "no growth of IrSi, with solid SiO2 favoured", "250 °C": "self-limited growth, off the film's composition, with solid SiO2 favoured", "275 °C": "self-limited growth, with solid SiO2 favoured", "300 to 325 °C": "self-limited growth, off the film's composition", "350 °C": "self-limited growth", "375 °C": "unlimited growth, with solid SiO2 favoured", "400 to 525 °C": "unlimited growth, off the film's composition, with solid SiO2 favoured", "550 to 650 °C": "unlimited growth, off the film's composition"}, "°C": [100, 150, 200, 250, 300, 350, 400], "Ir in a cycle": [0, 0, 0.014, 0.43, 1.8, 3.0, 6.6], "Si in a cycle": [0, 0.006, 0.021, 0.27, 1.1, 2.4, 3.2], "Ir from the precursor alone, with no sink for its carbon": [0, 0, 0, 0, 0.026, 0.52, 4.7], "Ir from the precursor alone, if its residues can form solids, and its carbon graphite, with no barrier": [0, 0, 0, 0, 0.026, 0.52, 4.7], "atoms a nm² in a cycle with longer doses of Ir(acac)3": {"350 °C": {"times as long": [1, 10, 100], "Ir": [3.0, 5.7, 33], "Si": [2.4, 2.4, 2.5]}}, "still_changing_in_the_last_cycle": "200 °C", "C left in broken ligands by its first dose": [0.054, 2.4, 10, 6.3, 0, 0, 0], "at_225_°C_where_the_cycles_give_no_growth": {"left_on_each_nm2": {"OH*": 4.3, "SiCl2*": 3.8, "Cl*": 0.43, "CH3*": 0.38}, "most_limiting_step": "H2O* → H2O(g), in the dose and purge of H2. Its barrier on the bare face is 0.68 eV. Made ten times faster both ways, it raises the growth a few cycles later from 0.083 to 0.34, the most of 35 tried that pile up no residue. Over the last 20 of 200 more cycles the mean growth is 0.36 with that haste, and 0.083 without."}}, "RPBE": {"outcomes": {"50 to 650 °C": "no growth of IrSi"}, "°C": [100, 150, 200, 250, 300, 350, 400], "Ir in a cycle": [0, 0, 0, 0, 0, 0, 0], "Si in a cycle": [0, 0, 0, 0, 0.009, 0.0088, 0.0052], "Ir from the precursor alone, with no sink for its carbon": [0, 0, 0, 0, 0, 0, 0], "Ir from the precursor alone, if its residues can form solids, and its carbon graphite, with no barrier": [0, 0, 0, 0, 0, 0, 0], "still_changing_in_the_last_cycle": "350 to 400 °C", "C left in broken ligands by its first dose": [0, 0, 0, 0, 0, 0, 0], "at_400_°C_where_the_cycles_give_no_growth": {"left_on_each_nm2": {"Si*": 2.6}, "most_limiting_step": "None was confirmed. Making SiH4* → SiH4(g) ten times faster both ways raises the growth a few cycles later from 1.3e-08 to 3.6e-08, the most of 11 tried that pile up no residue, but that gain fades. Over the last 20 of 200 more cycles the mean growth is 1.2e-10 with that haste, and -1.2e-10 without. No other step was followed so long."}}, "rev-vdW-DF2, if every adsorbate crowds every other": {"50 to 100 °C": "no growth of IrSi", "125 °C": "no growth of IrSi, with solid SiO2 favoured", "150 to 275 °C": "no growth of IrSi", "300 to 325 °C": "unlimited growth, off the film's composition, with solid C favoured", "350 °C": "unlimited growth, off the film's composition, with solid SiO2 favoured", "375 °C": "unlimited growth, off the film's composition, with solid C favoured", "400 to 425 °C": "unlimited growth, off the film's composition, with solid SiO2 favoured", "450 to 650 °C": "unlimited growth, off the film's composition"}, "rev-vdW-DF2, if a metal atom can join or leave the film with one halogen, as at a kink": {"50 to 200 °C": "no growth of IrSi, with solid SiO2 favoured", "225 to 275 °C": "unlimited growth, with solid C favoured", "300 to 375 °C": "unlimited growth, off the film's composition, with solid C favoured", "400 to 425 °C": "unlimited growth, off the film's composition, with solid SiO2 favoured", "450 to 650 °C": "unlimited growth, off the film's composition"}}, "one_simulated_cycle": {"about": "Cycle 95 of rev-vdW-DF2's simulation at 225 °C, on each nm². Only the largest amounts are given.", "doses": [{"dose": "Ir(acac)3", "gases_given_off_less_taken_up": {"CH3CHCH2(g)": 0.36, "CH2CO(g)": 0.31, "Ir(acac)3(g)": -0.18, "H2(g)": 0.076, "C2H4(g)": 0.023, "H2O(g)": 0.013, "CO2(g)": 0.0089}, "left_after_its_purge": {"OH*": 4.3, "SiCl2*": 3.5, "Cl*": 0.63, "SiCl*": 0.31, "CH3C(O)CHC(CH2)O*": 0.15, "CH2CO*": 0.096}, "change_in_solids": {"IrSi(s)": 0.63, "Ir4Si5(s)": -0.08, "Ir3Si4(s)": -0.032}}, {"dose": "SiHCl3", "gases_given_off_less_taken_up": {"SiHCl3(g)": -0.26, "CH2CO(g)": 0.11, "C2H4(g)": 0.08, "CH3CHCH2(g)": 0.069, "CO2(g)": 0.045, "SiCl2(g)": 0.038, "H2(g)": 0.013}, "left_after_its_purge": {"OH*": 4.3, "SiCl2*": 4.2, "CH3*": 0.073, "CH2CO*": 0.066, "H*": 0.056}, "change_in_solids": {"IrSi(s)": 0.88, "Ir4Si5(s)": -0.16, "Ir3Si4(s)": -0.064}}, {"dose": "H2", "gases_given_off_less_taken_up": {"H2(g)": -1.1, "HCl(g)": 0.69, "H2O(g)": 0.47, "CH3CHO(g)": 0.052, "CH3CHCH2(g)": 0.049, "C2H4(g)": 0.0094, "CH2CO(g)": 0.0061}, "left_after_its_purge": {"OH*": 3.9, "SiCl2*": 3.5, "H*": 0.83, "Cl*": 0.58, "SiCl*": 0.34, "CH3*": 0.073}, "change_in_solids": {"IrSi(s)": -1.5, "Ir4Si5(s)": 0.26, "Ir3Si4(s)": 0.11, "Ir3Si5(s)": 0.032}}]}, "simulated_window_up_to_400_°C": {"rev-vdW-DF2": "none", "r²SCAN+rVV10": "none", "optB88-vdW": "350 °C", "RPBE": "none", "agreement": "The functionals disagree on whether there is one.", "rev-vdW-DF2, if every adsorbate crowds every other": "none", "rev-vdW-DF2, if a metal atom can join or leave the film with one halogen, as at a kink": "none", "what the precursor's own deposition leaves of each window if its carbon can also become graphite with no barrier": {"optB88-vdW": "350 °C"}, "self-limited growth, without the window's other conditions": {"rev-vdW-DF2": "none", "r²SCAN+rVV10": "none", "optB88-vdW": "250 to 350 °C", "RPBE": "none"}}}